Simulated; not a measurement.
{"formula": "Li2MgGeO4", "space_group": "Pmn2_1", "property": "orbital make-up of the electronic states", "method": {"name": "r²SCAN, with Löwdin's projections of the states", "program": "our DFT code", "known_error": "In our tests on 61 crystals, our DFT code and VASP agreed within 0.05 eV on a centre and 1 point on a share nine times in ten, but another choice of orbitals often changes a share by 10 to 60% of itself, and typically moves a centre by 0.1 eV, or by 0.3 for an early metal's d and 0.7 for a metal's p."}, "notes": ["Our DFT code projects the states on free atoms' orbitals, made orthogonal by Löwdin's method, and our own script averages over energy, so counts and shares are approximate.", "A shell's centre is the mean energy of the middle 80% of its filled states, over all its element's atoms, and its marks are the means around their 10% and 90% points. Its count includes its share of the bonds, so a formally empty shell has one too.", "What a shell has below the lowest energy that is counted, as in the 2s bands of N, O and F, is left out, so its count can be short.", "Energies are from the valence-band top, and states are counted down to −12 eV, or −17 for Ge 4s. A shell may have gaps between its marks, so its centre is a mean and needn't be a level. Weight in a distant band can pull a mark far out, and the centre too.", "The shares of the highest filled and the lowest empty state are means over any states that are degenerate with them. Those within 0.3 eV can differ, since a flatter band nearby can outweigh that state.", "The remaining notes are on the crystal's structure and ground state.", "The gap in r²SCAN is typically 20 to 30% too narrow, by our tests."], "caution": "Some of these results are doubtful; see the notes after them.", "structure": {"cell": {"a": 6.305, "b": 5.464, "c": 4.982}, "sites": [["Li", "4b", 0.2491, 0.1672, 0], ["Mg", "2a", 0, 0.332, 0.4996], ["Ge", "2a", 0, 0.6736, 0.0073], ["O", "2a", 0, 0.3666, 0.8953], ["O", "2a", 0, 0.6695, 0.3609], ["O", "4b", 0.2307, 0.8238, 0.8951]], "relaxed_in": "r²SCAN", "starting_structure": "a calculated one from the Materials Project"}, "values": {"filled_shells": {"Ge 4s": {"electrons_per_atom": 0.5, "centre_eV": -5.91, "lower_mark_eV": -6.0, "upper_mark_eV": -5.8}, "Ge 4p": {"electrons_per_atom": 1.0, "centre_eV": -3.17, "lower_mark_eV": -3.6, "upper_mark_eV": -2.3}, "O 2p": {"electrons_per_atom": 5.3, "centre_eV": -1.47, "lower_mark_eV": -4.0, "upper_mark_eV": -0.3}}, "shares_within_0.3_eV_of_the_valence_band_top_percent": {"O 2p": 98, "the rest": 2}, "shares_within_0.3_eV_of_the_conduction_band_bottom_percent": {"Ge 4s": 11, "O 2p": 11, "Ge 4p": 1, "the rest": 78}, "shares_of_the_highest_filled_state_percent": {"O 2p": 99, "the rest": 1}, "shares_of_the_lowest_empty_state_percent": {"Ge 4s": 10, "O 2p": 8, "the rest": 81}}, "ground_state": {"method": "r²SCAN", "program": "our DFT code", "energy_above_hull_meV_per_atom": 0, "magnetic_order": "none"}, "notes_on_the_results": {"notes": ["The rest of the states lies in shells that aren't named, such as most elements' outer s, or in no orbital, as between the atoms. At the conduction-band bottom it is so large that the named shells are a poor description. Most metals' empty p shells aren't projected on, so their neighbours' counts and shares take in part of that weight."]}, "run_times": {"this_property": ["Our DFT code, r²SCAN single point with density of states (16 atoms, 100 k-points, 990-point k-mesh for the density of states): 31 s on 16 vCPUs (Intel Xeon)."]}}